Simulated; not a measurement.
{"formula": "Nb4CrSi3", "space_group": "I4/mcm", "property": "Raman spectrum", "method": {"name": "harmonic modes at Γ, from force constants by displacements in r²SCAN", "program": "The DFT code, with our own scripts for the modes and their symmetries", "known_error": "In our tests on 8 metals, half of 23 measured Raman lines were met within 2.1%, but three were 13 to 15% off."}, "notes": ["Only a few kinds of bond are examined in naming a mode's motion, so it may also stretch others.", "The lines' areas aren't calculated.", "Scattering by magnons is left out.", "The k-points can move a metal's low modes far: in our tests a denser mesh raised one by half in one metal, and made a large imaginary one real in another.", "The remaining notes are on the crystal's structure and ground state.", "r²SCAN puts the magnetic metals Cr, Fe and Co too low in energy beside many of their compounds, so one that has been made can seem unstable, most of all where that element is among its competing phases.", "r²SCAN can give a metal moments that are too large, or that the real one lacks, and can choose the wrong order."], "caution": "Some of these results are doubtful; see the notes after them.", "values": {"lines_allowed_by_symmetry": 15, "strongest_line_cm-1": null, "strongest_line_percent_of_area": null, "strongest_line_efficiency_1e-9_per_cm_per_sr": null, "total_efficiency_1e-9_per_cm_per_sr": null, "lines": [{"frequency_cm-1": 126, "symmetry": "Eg", "kinetic_energy_and_motion": "Nb 84%"}, {"frequency_cm-1": 132, "symmetry": "B1g", "kinetic_energy_and_motion": "Nb 87%"}, {"frequency_cm-1": 171, "symmetry": "Eg", "kinetic_energy_and_motion": "Nb 78%, Si 15%"}, {"frequency_cm-1": 179, "symmetry": "A1g", "kinetic_energy_and_motion": "Nb 91%"}, {"frequency_cm-1": 189, "symmetry": "B2g", "kinetic_energy_and_motion": "Nb 75%, Cr 18%"}, {"frequency_cm-1": 195, "symmetry": "B1g", "kinetic_energy_and_motion": "Nb 97%"}, {"frequency_cm-1": 218, "symmetry": "B2g", "kinetic_energy_and_motion": "Nb 82%"}, {"frequency_cm-1": 224, "symmetry": "Eg", "kinetic_energy_and_motion": "Cr 63%, Nb 24%"}, {"frequency_cm-1": 226, "symmetry": "A1g", "kinetic_energy_and_motion": "Nb 96%"}, {"frequency_cm-1": 228, "symmetry": "B2g", "kinetic_energy_and_motion": "Cr 53%, Nb 41%"}, {"frequency_cm-1": 296, "symmetry": "Eg", "kinetic_energy_and_motion": "Si 67%, Cr 26%; stretches Cr–Si"}, {"frequency_cm-1": 361, "symmetry": "B2g", "kinetic_energy_and_motion": "Si 81%, Cr 17%; stretches Cr–Si"}, {"frequency_cm-1": 365, "symmetry": "A1g", "kinetic_energy_and_motion": "Si 88%; stretches Cr–Si"}, {"frequency_cm-1": 370, "symmetry": "B1g", "kinetic_energy_and_motion": "Si 83%, Nb 17%"}, {"frequency_cm-1": 388, "symmetry": "Eg", "kinetic_energy_and_motion": "Si 93%"}], "optical_modes_by_where_symmetry_allows_them": {"Raman": "3A1g + 3B1g + 4B2g + 5Eg", "infrared": "3A2u + 7Eu", "neither Raman nor infrared": "A1u + 4A2g + 2B1u + B2u"}}, "structure": {"cell": {"a": 9.96, "c": 4.938}, "sites": [["Nb", "16k", 0.0808, 0.2186, 0], ["Cr", "4b", 0, 0.5, 0.25], ["Si", "4a", 0, 0, 0.25], ["Si", "8h", 0.1566, 0.6566, 0]], "relaxed_in": "r²SCAN", "starting_structure": "a calculated one from the Materials Project"}, "ground_state": {"method": "r²SCAN", "program": "dft", "energy_above_hull_meV_per_atom": 2, "magnetic_order": "antiferromagnetic"}, "notes_on_the_results": {"notes": ["In r²SCAN the crystal has no gap, so any laser would be in resonance.", "A separate calculation of its harmonic spectrum, by frozen waves, found no imaginary mode at its own wavevectors."]}, "run_times": {"this_property": ["r²SCAN finite-difference Γ-point phonons with their ground state (32 atoms, 180 k-points, spin-polarised): 35 min on 16 vCPUs (AMD EPYC)."]}}